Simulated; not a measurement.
{"material": "amorphous B₇₀Na₃₀ oxide", "nominal_atomic_percent": {"B": 31.82, "Na": 13.64, "O": 54.55}, "how_its_cells_were_made": "The learned potential PET-MAD-S 1.6 cooled 6 melts of about 100 atoms (starting temperature 2400 to 2700 K) at 66 to 75 K/ps, with its pressure corrected to DFT's, to 45% of their starting temperature, and then to 300 K in a few ps. VASP, in r²SCAN+rVV10 without spin, then relaxed each glass's atoms and volume at 0 K. Springs kept the hot anions from pairing. So fast a quench leaves more disorder than a real glass has, and the composition may really crystallise or unmix.", "cell": "Number 2 of 6. One cell's values scatter about the glass's.", "atoms_in_the_cell": {"B": 32, "Na": 14, "O": 55}, "structure": {"method": "A learned potential's quench, last relaxed in r²SCAN+rVV10 by our DFT code.", "cubic_cell_side_angstrom": 10.506, "positions_angstrom": {"B": [[7.95, 5.51, 8.39], [3.8, 7.59, 6.42], [2.9, 9.78, 7.1], [2.79, 5.27, 1.19], [0.84, 1.0, 2.53], [8.75, 2.01, 10.45], [1.88, 3.13, 1.91], [6.46, 9.15, 10.26], [8.05, 10.18, 5.07], [0.79, 6.65, 0.89], [2.35, 6.85, 5.41], [9.65, 7.05, 7.71], [2.73, 7.71, 1.61], [9.66, 0.33, 8.08], [8.3, 8.12, 3.68], [6.91, 8.07, 1.84], [5.02, 4.36, 0.54], [5.09, 5.69, 5.66], [4.81, 9.19, 1.5], [6.14, 1.16, 5.22], [8.28, 2.11, 5.31], [6.53, 2.65, 9.95], [9.49, 6.37, 9.94], [1.08, 4.91, 4.73], [2.99, 4.26, 6.25], [0.78, 1.76, 0.14], [9.45, 3.66, 4.07], [3.87, 0.53, 5.31], [1.0, 0.24, 8.54], [9.38, 8.21, 5.76], [7.5, 0.53, 9.19], [5.01, 0.49, 3.18]], "Na": [[4.99, 6.25, 3.13], [6.33, 8.79, 7.07], [0.76, 1.48, 5.28], [8.16, 1.04, 2.58], [8.13, 5.36, 5.64], [6.19, 3.6, 3.57], [9.8, 9.42, 0.6], [8.05, 4.85, 1.45], [2.59, 5.7, 8.76], [2.16, 9.23, 3.77], [9.45, 2.99, 7.85], [3.1, 10.14, 10.22], [5.58, 3.16, 7.33], [3.14, 2.84, 9.4]], "O": [[3.33, 7.7, 4.95], [6.97, 2.31, 5.61], [3.37, 8.91, 1.66], [10.0, 2.42, 10.2], [2.53, 6.81, 6.78], [8.77, 0.93, 4.89], [8.79, 9.37, 6.05], [8.04, 9.45, 3.74], [6.96, 9.69, 9.12], [1.48, 2.23, 2.88], [10.28, 9.96, 8.94], [3.32, 6.53, 1.77], [10.31, 6.74, 8.88], [5.09, 0.05, 1.91], [8.61, 3.34, 3.11], [8.4, 0.82, 8.08], [0.22, 0.97, 7.45], [6.15, 5.49, 4.9], [0.56, 0.11, 3.45], [6.42, 1.53, 9.18], [5.64, 8.24, 2.24], [10.26, 7.67, 6.68], [6.72, 10.4, 5.52], [1.67, 2.82, 0.6], [2.51, 4.29, 2.24], [3.98, 4.85, 5.45], [4.99, 6.8, 6.53], [7.81, 7.37, 2.63], [0.48, 0.81, 1.2], [8.35, 6.63, 7.55], [3.93, 0.13, 3.99], [2.08, 9.85, 8.16], [9.92, 6.65, 0.69], [9.21, 3.17, 5.41], [7.38, 8.57, 0.64], [4.83, 1.28, 5.88], [3.73, 4.8, 0.19], [8.3, 5.76, 9.74], [8.29, 0.71, 10.49], [1.53, 5.62, 0.47], [7.51, 4.41, 7.87], [9.06, 7.47, 4.64], [1.44, 6.23, 4.62], [5.41, 3.42, 10.04], [7.74, 2.98, 0.04], [3.2, 3.86, 7.49], [2.75, 0.14, 6.02], [5.14, 9.13, 0.05], [1.72, 4.05, 5.58], [10.48, 4.57, 4.0], [5.74, 4.68, 1.6], [5.97, 1.31, 3.71], [1.51, 1.12, 9.55], [3.93, 8.85, 7.08], [1.34, 7.8, 1.42]]}}, "density": {"method": "The volume that VASP's r²SCAN+rVV10 gave after the learned potential's quench.", "known_error": "It was 4% from the measured density (root mean square) in 45 oxide glasses and dense films.", "g_per_cm3": 2.22}, "thermal_conductivity": {"method": "Calculated by the harmonic theory of Allen and Feldman, in r²SCAN+rVV10 without spin, by our plane-wave PAW DFT code. That relaxed the cell's atoms again at its volume, to 0.003 eV/Å, and found its force constants by perturbation theory, at 500 eV and Γ. They were interpolated to 4×4×4 wavevectors, with the long-ranged forces of the Born charges. A mode's diffusivity sums its couplings to the others by the heat flux, and we gave that sum's delta function a Gaussian's standard deviation of 1.8 meV, which is four spacings of the lower half of the modes. The modes have Bose–Einstein statistics, and the structure is frozen at every temperature. Anharmonicity, the long free paths of sound waves, any electrons' heat and a film's interfaces are left out.", "known_error": "It usually reads low, and it failed its check on films. For about 55 bulk oxide glasses at room temperature, it gave a median 0.8 of the measured value, and 0.65 to 1.1 for eight in ten. About a quarter of those were measured as diffusivities, which we multiplied by our own heat capacities. For 19 oxide and nitride films the median was 0.8 too, but that range was 0.5 to 1.6, and it predicted the changes between one laboratory's films no better than assuming none. In–Zn and In–Ga–Zn oxides read 0.45 to 0.75, and no oxide of Hf or Zr could be checked. Other temperatures are nearly unchecked, and the cold values can be much lower still, as Si₃N₄'s was at 100 K.", "at_300_k_w_per_m_k": 0.59, "along_x_y_and_z_at_300_k_w_per_m_k": [0.653, 0.575, 0.54], "by_temperature_w_per_m_k": {"100 K": 0.326, "150 K": 0.42, "200 K": 0.488, "250 K": 0.543, "300 K": 0.59, "400 K": 0.662, "500 K": 0.716, "600 K": 0.754}}, "dielectric_response": {"method": "Perturbation theory in r²SCAN+rVV10 by our DFT code, on a shifted 2×2×2 mesh, with the ions' part from the harmonic modes at Γ. One soft mode can dominate that part in a cell.", "known_error": "These weren't themselves checked against measurements. In 356 oxide cells both constants were a median 2% above those of a method in VASP, whose static constant erred by about 25% against measured oxides. That one was 1.6 to 1.8 times too high for five of nine films with much La or Zr, and only 0.4 to 0.6 of the four highest measured constants, those of Nb₂O₅, SrTa₂O₆, LaLuO₃ and a bismuth borate.", "electronic_dielectric_constant": 2.24, "static_dielectric_constant": 5.22, "mean_born_charges_e": {"B": 2.07, "Na": 1.09, "O": -1.48}}, "run_times": ["r²SCAN+rVV10 relaxation, perturbation theory with a field and Allen–Feldman sums in our DFT code (101 atoms): 363 s on 16 vCPUs (AMD EPYC)."]}